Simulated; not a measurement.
{"formula": "Mg2FePt5", "space_group": "Pbam", "property": "relaxed structure and formation energy", "method": {"name": "r²SCAN", "program": "our DFT code", "known_error": "On magnetic metals in our tests, it missed measured formation enthalpies by 0.08 eV per atom and volumes by 2% on average. Its competing phases and elements may have used any of our builds. Put on one zero, their energies agreed within 0.13 meV per atom in nine of ten, but about one magnetic run in fifty ended in another state."}, "notes": ["A learned potential took the relaxation's first steps, and DFT finished it. No distortion of lower symmetry was looked for, except any that an order of spins or orbitals brings, so the crystal may be unstable against one.", "The values with spin–orbit coupling rest on a further run, with no atom moved and the spins started along c. All the others leave it out. In our tests on six compounds, our DFT code and VASP differed by 0.01 eV per atom on average in the coupling's effect on the formation energy.", "The hull is built from a list of measured and predicted phases of these elements, in the same method. Most of those were relaxed by a learned potential and then loosely by DFT, which in a few left the potential's cell as it was.", "In our tests the cohesive energies of 22 transition metals missed by 0.4 eV per atom on average, and a compound carries its elements' errors in proportion.", "The states at the Fermi level are averaged over about 0.1 eV.", "A label such as Pt1 counts that element's sites, in the structure's order.", "The formation energy is relative to hcp Mg, ferromagnetic bcc Fe and fcc Pt.", "Our list of phases has no other structure of this formula, so none was compared.", "r²SCAN puts the magnetic metals Cr, Fe and Co too low in energy beside many of their compounds, so one that has been made can seem unstable, most of all where that element is among its competing phases. In our tests, the formation energies of CoSb, Co₂P, Zr₂Co, HfCo₂, FeGe, FeSi and Cr₃Si lay about 0.1 to 0.2 eV per atom above measured ones, but those of Pt's alloys with Cr or Fe (CrPt₃, FePt, FePt₃ and Fe₃Pt) lay about as far below.", "r²SCAN can give a metal moments that are too large, or that the real one lacks, and can choose the wrong order."], "structure": {"cell": {"a": 5.48, "b": 10.872, "c": 4.017}, "sites": [["Mg", "4g", 0.2032, 0.3631, 0], ["Fe", "2b", 0, 0, 0.5], ["Pt", "2d", 0, 0.5, 0.5], ["Pt", "4g", 0.2104, 0.1104, 0], ["Pt", "4h", 0.0434, 0.7585, 0.5]], "relaxed_in": "r²SCAN", "before_relaxation": {"source": "a guess, made by putting other elements into another crystal's structure, and relaxing or resizing it with learned potentials", "space_group": "Pbam", "cell": {"a": 5.478, "b": 10.894, "c": 4.028}, "sites": [["Mg", "4g", 0.2002, 0.362, 0], ["Fe", "2b", 0, 0, 0.5], ["Pt", "2d", 0, 0.5, 0.5], ["Pt", "4g", 0.2084, 0.1094, 0], ["Pt", "4h", 0.0425, 0.7583, 0.5]]}}, "values": {"formation_energy_eV_per_atom": -0.624, "energy_above_hull_meV_per_atom": 2, "cohesive_energy_eV_per_atom": 5.19, "band_gap_eV": 0.0, "states_at_fermi_level_per_eV_per_atom": 0.5, "unenhanced_sommerfeld_coefficient_mJ_per_K2_per_mol_of_atoms": 1.17, "density_g_per_cm3": 14.99, "volume_Å3_per_atom": 14.96, "magnetic_order": "antiferromagnetic", "kind_of_order_is_decided_in_this_method": true, "net_moment_μB_per_formula_unit": 0.0, "formation_energy_with_spin_orbit_eV_per_atom": -0.593, "band_gap_with_spin_orbit_eV": 0.0, "states_at_fermi_level_with_spin_orbit_per_eV_per_atom": 0.52, "dimensions_of_bonding": 3, "is_polar": false, "nearest_neighbours_Å": {"Fe–Pt": 2.61, "Mg–Pt": 2.69}, "neighbours": {"Mg": "10 Pt at 2.69 to 2.79 Å and 2 Fe at 2.98 Å [cuboctahedron]", "Fe": "8 Pt (4 at 2.61, 2 at 2.64 and 2 at 2.74 Å) and 4 Mg at 2.98 Å [cuboctahedron]", "Pt1": "4 Mg at 2.74 Å, 2 Fe at 2.74 Å and 6 Pt (2 at 2.82 and 4 at 2.83 Å) [cuboctahedron]", "Pt2": "2 Fe at 2.61 Å, 4 Mg at 2.72 to 2.79 Å and 6 Pt (4 at 2.83 and 2 at 2.91 Å)", "Pt3": "1 Fe at 2.64 Å, 4 Mg (2 at 2.69 and 2 at 2.76 Å) and 7 Pt at 2.75 to 2.91 Å [cuboctahedron]"}, "shortest_distances_of_other_pairs_Å": {"Mg–Mg": 3.68}, "lowest_mixture_of_other_formulas": [{"formula": "MgPt3", "space_group": "Pm-3m", "share_of_atoms": 0.5, "formation_energy_eV_per_atom": -0.625, "structure_is_from": "the Materials Project"}, {"formula": "FePt", "space_group": "P4/mmm", "share_of_atoms": 0.25, "formation_energy_eV_per_atom": -0.341, "structure_is_from": "the Materials Project"}, {"formula": "MgPt", "space_group": "P4/mmm", "share_of_atoms": 0.25, "formation_energy_eV_per_atom": -0.912, "structure_is_by_analogy": true}], "energy_above_that_mixture_meV_per_atom": 2}, "notes_on_the_results": {"notes": ["The relaxed crystal is itself among the listed phases, one built by analogy with a form of Mg₂Pt₅Ga."]}, "run_times": {"relaxation_and_ground_state": ["The learned potential PET-OMat, first guess at the structure, which DFT may not use (16 atoms): 10 s on 4 vCPUs (AMD EPYC).", "Our DFT code, r²SCAN single point, 2 runs (16 atoms): 8 s (140 k-points, light settings) and 10 s (48 k-points, spin-polarised) on 4 vCPUs (AMD EPYC).", "Our DFT code, r²SCAN single point, 15 runs (spin-polarised): from 14 s (16 atoms, 192 k-points, light settings) to 2.3 min (32 atoms, 192 k-points) on 16 vCPUs (Intel Xeon), summing to 12 min.", "Our DFT code, r²SCAN relaxation, 4 runs (spin-polarised): from 41 s (16 atoms, 378 k-points, 4 steps) to 2.0 min (16 atoms, 378 k-points, 5 steps) on 16 vCPUs (Intel Xeon), summing to 5.2 min.", "Our DFT code, r²SCAN single point with band energies (32 atoms, 192 k-points, bands at 120 k-points, spin-polarised): 5.7 min on 16 vCPUs (Intel Xeon).", "Our DFT code, r²SCAN single point with density of states (32 atoms, 63 k-points, 504-point k-mesh for the density of states, spin-polarised): 3.8 min on 16 vCPUs (Intel Xeon).", "Our DFT code, r²SCAN+SOC single point with density of states (32 atoms, 63 k-points, 504-point k-mesh for the density of states): 2.9 min on 16 vCPUs (AMD EPYC).", "Together these used 7.9 vCPU-hours."]}}